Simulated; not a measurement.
{"formula": "YbRuIrGe2", "space_group": "I-4m2", "property": "electric field gradients and quadrupole couplings", "method": {"name": "r²SCAN", "program": "dft", "known_error": "These runs use the DFT code's usual PAW data, as the ground state did."}, "notes": ["The gradients are for atoms at rest. Vzz is the tensor's principal value of largest size. A coupling is the size of eQVzz/h, for the isotope's tabulated quadrupole moment Q (Stone, IAEA, INDC(NDS)-0833, 2021).", "Spin–orbit coupling is left out, which can move the gradients at and beside Yb and Ir. In our tests it moved some heavy elements' by next to nothing, and Bi's in Bi₂Se₃ by over half.", "The gradients are those of the magnetic state, whose order, uneven filling of the orbitals or slight distortion can give a site a gradient or an asymmetry that the structure's symmetry forbids. Where it makes a site's atoms differ, the largest is given. An NQR line leaves out the hyperfine field of that order, which would split it.", "The remaining notes are on the crystal's structure and ground state.", "r²SCAN binds trivalent Yb too weakly, by about 0.6 eV for each Yb atom beyond its usual error, and divalent YbCl₂ by 0.4, in our tests against measurement. It also puts Yb's filled 4f levels too high, which narrows the gap of a compound of divalent Yb or closes it."], "caution": "Some of these results are doubtful; see the notes after them.", "values": {"sites": {"Yb": {"Vzz_1e21_V_per_m2": null}, "Ru": {"Vzz_1e21_V_per_m2": 1.45, "asymmetry": 0.0, "isotope": "101Ru", "quadrupole_coupling_size_MHz": 16.2, "highest_NQR_line_MHz": 4.85}, "Ir": {"Vzz_1e21_V_per_m2": 12.0, "asymmetry": 0.0, "Vzz_axis": "along c", "isotope": "191Ir", "quadrupole_coupling_size_MHz": 237, "highest_NQR_line_MHz": 118}, "Ge": {"Vzz_1e21_V_per_m2": 5.42, "asymmetry": 0.42, "isotope": "73Ge", "quadrupole_coupling_size_MHz": 25.7, "highest_NQR_line_MHz": 4.22}}}, "structure": {"cell": {"a": 4.194, "c": 10.026}, "sites": [["Yb", "2a", 0, 0, 0], ["Ru", "2c", 0, 0.5, 0.25], ["Ir", "2d", 0, 0.5, 0.75], ["Ge", "4e", 0, 0, 0.3726]], "relaxed_in": "r²SCAN", "starting_structure": "a calculated one from the Open Quantum Materials Database"}, "ground_state": {"method": "r²SCAN", "program": "dft", "energy_above_hull_meV_per_atom": 0, "magnetic_order": "ferromagnetic", "kind_of_order_is_decided_in_this_method": false}, "notes_on_the_results": {"notes": ["In 10²¹ V/m², Vzz comes out as −16.9 (asymmetry 0.00) at Yb. That isn't given as a value, since the f shell may be partly filled, and this calculation can't be relied on for which of its orbitals are filled.", "By Löwdin's projections in the DFT code, Ir's d orbitals hold 8.10 electrons, and dxy + dx²−y² − (dxz + dyz)/2 − dz² is −0.14, with z along the axis of Vzz. These counts move charge from anions to cations, so they compare only between sites with like neighbours, and to about 0.03 electron. A positive imbalance makes Vzz more positive, but uneven p orbitals, which aren't counted, often outweigh it.", "The gradient at Ir is less sure than the known error says.", "At Ru and Ge, a coarser mesh of k-points may change the gradient by up to a quarter, or by 0.04 × 10²¹ V/m² where it is small.", "The remaining notes are on the crystal's structure and ground state.", "The magnetic order is undecided, since the lowest states are too close to rank with confidence. DFT often gives a metal weak moments that the real one lacks, so this one's may not be real.", "Spin–orbit coupling takes the ground state's density of states at the Fermi level from 0.79 to 1.30 per eV per atom. So large a change may come from a sharp peak, and is then unreliable."]}, "run_times": {"this_property": ["r²SCAN single point with electric field gradients (5 atoms, 4,608 k-points, spin-polarised): 8.0 min on 4 vCPUs (Intel Xeon).", "r²SCAN single point with electric field gradients on a coarser k-mesh as a check (5 atoms, 2,025 k-points, spin-polarised): 2.1 min on 4 vCPUs (Intel Xeon).", "r²SCAN single point (5 atoms, 1,152 k-points, spin-polarised): 8.7 min on 4 vCPUs (Intel Xeon).", "Together these used 75 vCPU-minutes."]}}